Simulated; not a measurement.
{"formula": "Zr2PtAuAl2", "space_group": "P-6m2", "property": "orbital make-up of the electronic states", "method": {"name": "r²SCAN, with Löwdin's projections of the states", "program": "our DFT code", "known_error": "In our tests on 61 crystals, our DFT code and VASP agreed within 0.05 eV on a centre and 1 point on a share nine times in ten, but another choice of orbitals often changes a share by 10 to 60% of itself, and typically moves a centre by 0.1 eV, or by 0.3 for an early metal's d and 0.7 for a metal's p."}, "notes": ["Our DFT code projects the states on free atoms' orbitals, made orthogonal by Löwdin's method, and our own script averages over energy, so counts and shares are approximate.", "A shell's centre is the mean energy of the middle 80% of its filled states, over all its element's atoms, and its marks are the means around their 10% and 90% points. Its count includes its share of the bonds, so a formally empty shell has one too.", "Energies are from the Fermi level, and states are counted down to −12 eV, or −17 for Zr 4d and Al 3p. A shell may have gaps between its marks, so its centre is a mean and needn't be a level. Weight in a distant band can pull a mark far out, and the centre too.", "Densities of states are of both spins, and are converged to about 5%, except beside narrow peaks and in dips. Those at the Fermi level are averaged over about 0.1 eV, so beside a steep edge they take in its tail.", "The rest of the states lies in shells that aren't named, such as most elements' outer s, or in no orbital, as between the atoms. Most metals' empty p shells aren't projected on, so their neighbours' counts and shares take in part of that weight.", "These states are calculated without spin–orbit coupling, which would split Au 5d and Pt 5d.", "The remaining notes are on the crystal's structure and ground state.", "r²SCAN can give a metal moments that are too large, or that the real one lacks, and can choose the wrong order."], "caution": "The crystal's structure or ground state is in some doubt; see the notes after the results.", "values": {"filled_shells": {"Zr 4d": {"electrons_per_atom": 3.0, "centre_eV": -2.38, "lower_mark_eV": -6.1, "upper_mark_eV": -0.3}, "Pt 5d": {"electrons_per_atom": 8.9, "centre_eV": -3.92, "lower_mark_eV": -5.2, "upper_mark_eV": -2.3}, "Au 5d": {"electrons_per_atom": 9.5, "centre_eV": -5.61, "lower_mark_eV": -6.5, "upper_mark_eV": -4.1}, "Al 3p": {"electrons_per_atom": 2.5, "centre_eV": -3.04, "lower_mark_eV": -6.5, "upper_mark_eV": -0.6}}, "states_at_the_fermi_level_per_eV_per_atom": 0.46, "mean_states_per_eV_per_atom_in_ranges_from_the_fermi_level": {"−1.5 to 0 eV": 0.62, "−0.3 to 0 eV": 0.6, "0 to 0.3 eV": 0.47, "0 to 1.5 eV": 0.5}, "shares_at_the_fermi_level_percent": {"Zr 4d": 59, "Al 3p": 18, "Pt 5d": 9, "Au 5d": 4, "the rest": 10}, "states_at_the_fermi_level_per_eV_per_atom_of_its_element": {"Zr 4d": 0.81, "Pt 5d": 0.24, "Au 5d": 0.11, "Al 3p": 0.25}}, "structure": {"cell": {"a": 4.435, "c": 6.334}, "sites": [["Zr", "2g", 0, 0, 0.2417], ["Pt", "1c", "1/3", "2/3", 0], ["Au", "1f", "2/3", "1/3", 0.5], ["Al", "1d", "1/3", "2/3", 0.5], ["Al", "1e", "2/3", "1/3", 0]], "relaxed_in": "r²SCAN", "starting_structure": "a calculated one from the Open Quantum Materials Database"}, "ground_state": {"method": "r²SCAN", "program": "our DFT code", "energy_above_hull_meV_per_atom": 110, "magnetic_order": "ferromagnetic", "kind_of_order_is_decided_in_this_method": false}, "notes_on_the_results": {"notes": ["Within 1.5 eV of the Fermi level the density of states, per eV and atom and averaged over about 0.1 eV, is highest (0.82) at the upper end of that range. Within 1.5 eV of the Fermi level it is lowest (0.44) at +1.00 eV.", "The remaining notes are on the crystal's structure and ground state.", "The magnetic order is undecided, since the lowest states are too close to rank with confidence."]}, "run_times": {"this_property": ["Our DFT code, r²SCAN single point with density of states (6 atoms, 486 k-points, 3,179-point k-mesh for the density of states, spin-polarised): 47 s on 16 vCPUs (Intel Xeon)."]}}